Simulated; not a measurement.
{"formula": "K2AgFeF6", "space_group": "Fm-3m", "property": "effective masses", "method": {"name": "r²SCAN+U without spin–orbit coupling or phonons, as the bare bands' conductivity masses, averaged over each edge's carriers at 300 K", "program": "The DFT code and BoltzTraP2 26.3.1"}, "notes": ["The distance to the next band is the least at one k-point, among the states within 0.1 eV of the edge.", "The masses are averaged over magnetic domains.", "The moments are held in their order, which a real crystal may have lost at 300 K. Another order, even of nearly the same energy, can halve or double a heavy mass.", "Values are capped at 50 mₑ. A heavier mass is only rough, and the interpolation's noise can make it far too light.", "These masses can depend strongly on the U, and with the same U two codes differed by a quarter in one of our tests. Real carriers in such a crystal may hop as small polarons, which are left out.", "The remaining notes are on the crystal's structure and ground state.", "In our tests on five chlorides and bromides, the gap in r²SCAN with a U was up to 1.5 eV too narrow. We have tested no fluoride, whose gap may be several eV too narrow.", "r²SCAN+U can choose the wrong magnetic order, or give one to a crystal that really has none."], "caution": "Some of these results are doubtful; see the notes after them.", "values": {"electron_mass_mₑ": "over 50", "electron_density_of_states_mass_mₑ": 49, "effective_density_of_conduction_states_at_300_K_per_cm3": 8.6e+21, "distance_to_the_next_conduction_band_of_its_spin_eV": 0.0, "hole_mass_mₑ": 1.7, "hole_density_of_states_mass_mₑ": 3.0, "effective_density_of_valence_states_at_300_K_per_cm3": 1.3e+20, "distance_to_the_next_valence_band_of_its_spin_eV": 0.24}, "structure": {"cell": {"a": 8.577}, "sites": [["K", "8c", 0.25, 0.25, 0.25], ["Ag", "4a", 0, 0, 0], ["Fe", "4b", 0.5, 0.5, 0.5], ["F", "24e", 0.2745, 0, 0]], "relaxed_in": "r²SCAN+U (U = 2.5 eV on Fe)", "starting_structure": "a calculated one from the Materials Project"}, "ground_state": {"method": "r²SCAN+U", "program": "dft", "energy_above_hull_meV_per_atom": 19, "magnetic_order": "antiferromagnetic"}, "notes_on_the_results": {"notes": ["Electrons: 150 mₑ in all directions. Their density-of-states mass, with all bands and valleys, is 49.0 mₑ. At the edge's own wavevector, the next band of its spin lies 0.01 eV higher. Among the states within 0.1 eV of the edge, that vertical distance falls to zero.", "The gap of these bands, 1.95 eV, is well under HSE06's, 3.30, but HSE06 can overstate the gaps of such compounds, so either may be the nearer.", "The magnetic cell is twice as large as the crystal's primitive cell. That folds the bands, so the next band can be the same one, brought from another wavevector.", "A check of the slopes at some points suggests that the interpolation makes the electrons about 9% too heavy.", "The remaining notes are on the crystal's structure and ground state.", "Another structure of this formula, one from OQMD in space group R-3, lies 12 meV per atom below the crystal."], "on_the_method": {"known_error": "We have no test on magnets or on bands as narrow as its electrons', whose masses depend strongly on the functional and the U, and whose real carriers often hop as small polarons."}}, "run_times": {"this_property": ["r²SCAN+U single point with band energies, 6 runs (20 atoms, 108 k-points, spin-polarised): from 8 s (bands at 30 k-points) to 73 s (bands at 320 k-points) on 16 vCPUs, summing to 3.4 min.", "BoltzTraP2, band interpolation and Boltzmann transport (20 atoms, 14 bands, 194 irreducible k-points): 6 s on 4 vCPUs (Intel Xeon).", "Together these used 55 vCPU-minutes."]}}